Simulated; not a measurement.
{"formula": "NaLiYb2F8", "space_group": "Cmcm", "property": "magnetic ground state among collinear orders", "method": {"name": "r²SCAN", "program": "dft", "known_error": "On compounds of Ce, Yb and the actinides in our tests, it told rightly whether a magnet has a net moment or is an antiferromagnet in 29 of 41, and gave moments to 30 of 43 that have no magnetic order."}, "notes": ["The moments are spins alone, and a site's is that within a sphere whose radius is about 0.4 of its atom's shortest bond.", "The values with spin–orbit coupling rest on a further run, with no atom moved and the spins started along c. All the others leave it out.", "r²SCAN binds trivalent Yb too weakly, by about 0.6 eV for each Yb atom beyond its usual error, and divalent YbCl₂ by 0.4, in our tests against measurement. It also puts Yb's filled 4f levels too high, which narrows the gap of a compound of divalent Yb or closes it.", "Beside the open 4f shell of trivalent Ce, Eu or Yb, the gap in r²SCAN usually opens at the 4f levels, and was 4 to 8 times too narrow in our tests on five oxides.", "With spin–orbit coupling a gap in r²SCAN is usually too narrow, so it needn't be nearer the real one than the gap without."], "caution": "Some of these results are doubtful; see the notes after them.", "structure": {"cell": {"a": 10.312, "b": 8.193, "c": 6.941}, "sites": [["Na", "4c", 0, 0.3412, 0.25], ["Li", "4a", 0, 0, 0], ["Yb", "8g", 0.1873, 0.7368, 0.25], ["F", "4c", 0, 0.6099, 0.25], ["F", "4c", 0, 0.9141, 0.25], ["F", "8g", 0.2185, 0.4733, 0.25], ["F", "16h", 0.1375, 0.2004, 0.0507]], "relaxed_in": "r²SCAN", "starting_structure": "a measured one from the Crystallography Open Database"}, "values": {"magnetic_order": "ferromagnetic", "kind_of_order_is_decided_in_this_method": false, "net_moment_μB_per_formula_unit": 2.0, "magnetisation_T": 0.16, "site_moments_μB": {"Yb": 0.98}, "with_spin_orbit": {"sizes_of_spin_moments_μB": {"Yb": 0.9}, "net_spin_moment_μB_per_formula_unit": 1.83}, "without_it_on_the_same_k_points": {"sizes_of_spin_moments_μB": {"Yb": 0.98}, "net_spin_moment_μB_per_formula_unit": 2.0}, "list_of_orders": [{"order": "spins opposed in half of the Yb–Yb pairs at 3.71 Å, all at 3.86 Å and half at 4.30 Å", "energy_meV_per_magnetic_atom": -0.1}, {"order": "parallel spins", "energy_meV_per_magnetic_atom": 0}, {"order": "spins opposed in half of the Yb–Yb pairs at 3.71 Å, none at 3.86 Å and none at 4.30 Å", "energy_meV_per_magnetic_atom": 0.0}, {"order": "spins opposed in all of the Yb–Yb pairs at 3.71 Å, none at 3.86 Å and none at 4.30 Å", "energy_meV_per_magnetic_atom": 0.1}, {"order": "spins opposed in none of the Yb–Yb pairs at 3.71 Å, none at 3.86 Å and all at 4.30 Å", "energy_meV_per_magnetic_atom": 0.2}]}, "ground_state": {"method": "r²SCAN", "program": "dft", "energy_above_hull_meV_per_atom": 15}, "notes_on_the_results": {"notes": ["By their coarse meshes of k-points, the list's energies can be several meV off.", "The lowest orders that were compared lie within 1 meV per magnetic atom of each other, so in this method the crystal would order only below about 10 K, if at all, unless other pairs of spins couple more strongly.", "The magnetic order is undecided, since the lowest states are too close to rank with confidence. One of them has opposed spins and no net moment, and the values are for another. The pairs that F bridges at over 140° are Yb–F–Yb at 4.30 Å (162°).", "This is the lowest state found from 15 collinear starts. The list's distances and energies, per Yb, are from rougher runs with fewer k-points, on the structure relaxed from parallel spins. With the full k-points, and relaxed only where that promised a gain, the best other state lies within 0.1 meV per Yb of it. In the rougher runs, an opposed order at +0.6 meV per Yb has a gap in r²SCAN that is 0.07 eV wider than parallel spins'. The list leaves out further states, from +0.1 up."]}}